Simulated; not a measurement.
{"what": "The passage of one Y atom through monolayer 1T-HfSe₂ with no defect.", "series": ["Metals through monolayer 1T-HfSe₂ with no defect (the metal changes)", "Y through openings in monolayer 1T-HfSe₂ (the opening changes)", "Y through sheets with no defect (the sheet changes)"], "method": "Plane-wave PAW DFT in our DFT code, with a smooth cutoff about 450 eV, Gaussian smearing of 0.01 eV, a dipole correction and a search for lower electronic states at each minimum and top. Structures, and every value that names no other method, are from r²SCAN+rVV10 on Γ alone, at its own lattice constant. The values of HSE06+rVV10, rev-vdW-DF2, RPBE are single points at those structures, and not their own minima or saddles. HSE06's rVV10 has our DFT code's own fitted damping. RPBE has no dispersion. Each value under energies includes the change that r²SCAN+rVV10 gave on a Γ-centred 3×3 k-mesh. The periodic cell is neutral, with one guest, and the sheet free-standing, with no substrate, metal film or field. Energies are static, with no zero-point or thermal terms, and with collinear spin and no spin–orbit coupling.", "search": "The learned potential PET-MAD-S 1.6 proposed the structures: it dropped the atom on up to ten spots of each face (or of one, where they're alike) and put it at 16 random places in the sheet, all within 2.5 Å of the cell's middle, and relaxed 5 ways through, of which 1 had its minima relaxed in DFT. The minima and tops given here were then relaxed in r²SCAN+rVV10, with every atom free and the cell fixed, the tops by a climbing elastic band. The atom was also dropped on any of the usual sites that those lacked in r²SCAN+rVV10 itself. The path is the lowest over all those hops, which may be joined through copies by symmetry. Hops that looked far lower than the highest weren't climbed. No path was tried on which the atom stays behind in place of one of the sheet's, so a lower route may exist.", "lab_check": "The barriers are unchecked, as we found no measured one for a metal's passage through a known opening. Against related measurements, mostly on supported sheets or bulk crystals, r²SCAN+rVV10 missed two of our marks. Taking a top under the free atom's energy plus 0.3 eV as passable, it gave 4 of 5 reported outcomes (3 of them inferred with DFT's help), but not the only one that was blocked, Au at bilayer silica. For K on graphene it gave a binding 46% (0.46 eV) stronger, and a height just over 7% lower, than those on graphite, against marks of 25% and 7%. It met our marks on 6 bond lengths in graphene's holes (1.2% off on average; 4 are EXAFS fits of N-doped carbon powders) and on adatoms' sites and magnetism (5 of 6 right, but not Co's site).", "known_errors": "The search can miss a lower path or minimum. A second one, with other random starts and twice the effort, moved 5 of 58 random cases' barriers by over 0.1 eV: one down by 0.4 eV (53%), and four up by 8 to 14%. Another learned potential led DFT to a barrier over 0.1 eV lower in 2 of 27 (by 4 to 5%), and to such a deeper minimum in 1 of 28 (by 7% of its binding). Cells about twice as large moved 10 barriers by 0.05 eV on average (1.5% of their mean, but 45% of the smallest), and their binding energies by up to 7%, though the cases that depend most on the k-mesh weren't among them. In 4 cases VASP, on the same structures, differed by up to 0.02 eV in the barrier (at most 8%) and up to 0.13 eV in the binding energy (29% of that one).", "definitions": "A minimum counts if the guest has pulled none of the sheet's atoms from its place, or else only where no other was found. A landing is the lowest such one that an atom dropped from that side relaxed into, which can lie within the sheet, or at which the proposed paths stopped at over 2.1 Å from the middle on that side, if the way from there has the same top. A barrier is the path's top over that landing, so it leaves out the energy to get away again afterwards. The binding energy is the free atom's and the empty sheet's, less that of the deepest minimum that counts, which needn't lie on the path. A height is over the sheet's middle plane, as that lies about the atom. The solid metal is hcp Y.", "doubts": ["Some of these results are doubtful; see the notes after them."], "empty_sheet": {"cell": "Hf16Se32", "unstrained_lattice_constant_A": 3.755, "faces_are_alike": true, "widest_straight_channel_radius_to_the_nuclei_A": 1.24, "cell_moment_muB": {"r²SCAN+rVV10": 0.0, "HSE06+rVV10": 0.0, "rev-vdW-DF2": 0.0, "RPBE": 0.0}, "highest_filled_and_lowest_empty_level_from_the_upper_vacuum_eV": {"r²SCAN+rVV10": [-5.88, -4.96], "HSE06+rVV10": [-6.13, -4.84]}}, "free_atom_moment_muB": {"r²SCAN+rVV10": 1.0, "HSE06+rVV10": 1.0, "rev-vdW-DF2": 1.0, "RPBE": 1.0}, "outcome": "In r²SCAN+rVV10 the cell's moment is 3 μB at the upper landing and 1 at the top, so the barrier assumes that the spin changes freely on the way.", "energies": {"barrier_from_above_eV": {"r²SCAN+rVV10": 2.87, "HSE06+rVV10": 2.74, "rev-vdW-DF2": 2.43, "RPBE": 2.44}, "binding_energy_eV": {"r²SCAN+rVV10": 4.18, "HSE06+rVV10": 4.14, "rev-vdW-DF2": 4.35, "RPBE": 3.74}, "top_over_the_free_atom_eV": {"r²SCAN+rVV10": -1.31, "HSE06+rVV10": -1.4, "rev-vdW-DF2": -1.93, "RPBE": -1.3}, "deepest_minimum_over_the_solid_metal_eV": {"r²SCAN+rVV10": 0.15}, "top_over_the_solid_metal_eV": {"r²SCAN+rVV10": 3.02}}, "agreement": {"barrier_from_above": "The 4 functionals span 0.44 eV (15% of r²SCAN+rVV10's value), and agree on the sign.", "binding_energy": "The 4 functionals span 0.61 eV (15% of r²SCAN+rVV10's value), and agree on the sign.", "top_over_the_free_atom": "The 4 functionals span 0.63 eV (48% of r²SCAN+rVV10's value), and agree on the sign."}, "rates": {"about": "log₁₀ of the passages a second of an atom at the upper landing, by Arrhenius's law with an assumed, and not calculated, attempt frequency of 10¹³ per second. It leaves out getting away on the far side, and the atom's leaving by easier ways.", "at_100_C": {"r²SCAN+rVV10": -25.8, "HSE06+rVV10": -24.0, "rev-vdW-DF2": -19.8, "RPBE": -20.0, "spread_in_decades": 5.9}, "at_400_C": {"r²SCAN+rVV10": -8.5, "HSE06+rVV10": -7.5, "rev-vdW-DF2": -5.2, "RPBE": -5.3, "spread_in_decades": 3.3}}, "landing_from_above": {"height_A": 2.84, "nearest_neighbours_A": {"Se": [2.6, 2.6, 2.6], "Hf": [3.7, 3.7, 3.7]}, "guest_hirshfeld_moment_muB": 0.21, "guest_bader_charge_e": 1.76, "largest_move_of_a_sheet_atom_A": 0.13, "cell_moment_muB": {"r²SCAN+rVV10": 3.0, "HSE06+rVV10": 3.0, "rev-vdW-DF2": 3.0, "RPBE": 3.0}, "about_the_moments": "On the finer k-mesh r²SCAN+rVV10 gives the cell 1.0 μB, so these moments, and the splitting of any levels, come partly from the coarser one.", "highest_filled_and_lowest_empty_level_from_the_upper_vacuum_eV": {"r²SCAN+rVV10": [-4.09, -3.89], "HSE06+rVV10": [-4.16, -3.77]}}, "top_of_the_path": {"height_A": 0.8, "nearest_neighbours_A": {"Se": [2.69, 2.71, 2.99, 3.0, 3.04, 3.14], "Hf": [2.87, 3.12, 3.46, 3.64]}, "guest_hirshfeld_moment_muB": 0.01, "guest_bader_charge_e": 1.7, "sheet_bonds_opened": ["Hf–Se from 2.67 to 4.37 Å", "Hf–Se from 2.67 to 5.39 Å"], "largest_move_of_a_sheet_atom_A": 1.47, "cell_moment_muB": {"r²SCAN+rVV10": 1.0, "HSE06+rVV10": 1.0, "rev-vdW-DF2": 1.0, "RPBE": 1.0}, "about_the_moments": "On the finer k-mesh r²SCAN+rVV10 gives the cell 0.11 μB, so these moments, and the splitting of any levels, come partly from the coarser one.", "highest_filled_and_lowest_empty_level_from_the_upper_vacuum_eV": {"r²SCAN+rVV10": [-4.94, -4.78], "HSE06+rVV10": [-5.01, -4.66]}, "energy_of_bending_the_sheet_alone_eV": 4.9}, "path": {"about": "From above to below, in r²SCAN+rVV10, without the finer mesh. Energies count from the landing from above, and the images' include the smearing's entropy.", "steps": [{"minimum_eV": 0.0, "height_A": 2.84, "nearest_neighbours_A": {"Se": [2.6, 2.6, 2.6], "Hf": [3.7, 3.7, 3.7]}}, {"hop": "climbed", "top_eV": 2.59, "images_height_A": [2.84, 3.07, 1.54, 0.8, -0.8, -1.94, -2.91, -1.87, -2.84], "images_eV": [0.0, 0.29, 1.75, 2.59, 2.59, 1.72, 0.51, 1.22, 0.0], "images_cell_moment_muB": [3.0, 3.0, 1.0, 1.0, 1.0, 1.0, 1.0, 1.0, 3.0], "its_dips_relaxed": [{"minimum_eV": 0.0, "height_A": -2.83, "nearest_neighbours_A": {"Se": [2.6, 2.6, 2.6], "Hf": [3.7, 3.7, 3.7]}}]}, {"minimum_eV": 0.0, "height_A": -2.84, "nearest_neighbours_A": {"Se": [2.6, 2.6, 2.6], "Hf": [3.7, 3.7, 3.7]}}]}, "structures": {"about": "Cartesian positions in Å, from r²SCAN+rVV10, of the guest and of 24 of the sheet's atoms about its way.", "cell": [[15.019, 0.0, 0.0], [-7.51, 13.007, 0.0], [0.0, 0.0, 17.0]], "empty": ["Hf -0.94 1.63 0.00", "Se 0.94 0.54 1.56", "Se -0.94 -0.54 -1.55", "Hf -2.82 4.88 0.00", "Se -0.94 3.79 1.56", "Se -2.82 2.71 -1.56", "Hf 0.94 -1.63 0.00", "Se 2.82 -2.71 1.55", "Se 0.94 -3.79 -1.56", "Hf 2.81 1.63 0.00", "Se 2.82 -0.54 -1.56", "Hf 0.94 4.88 0.00", "Se 2.82 3.79 1.55", "Se 0.94 2.71 -1.56", "Se -6.57 0.54 1.55", "Se -4.69 -2.71 1.56", "Hf -4.69 1.62 0.00", "Se -2.82 0.54 1.56", "Se -4.69 -0.54 -1.56", "Se -4.69 3.79 1.56", "Hf -0.94 -4.88 0.00", "Hf -2.82 -1.62 0.00", "Se -0.94 -2.71 1.56", "Se -2.82 -3.79 -1.55"], "landing_from_above": ["Y -0.94 -0.54 2.86", "Hf -0.94 1.71 -0.07", "Se 1.03 0.59 1.60", "Se -0.94 -0.54 -1.49", "Hf -2.83 4.89 0.01", "Se -0.94 3.78 1.57", "Se -2.83 2.71 -1.57", "Hf 1.01 -1.67 -0.07", "Se 2.80 -2.70 1.57", "Se 0.93 -3.81 -1.56", "Hf 2.92 1.69 -0.05", "Se 2.83 -0.53 -1.57", "Hf 0.95 4.89 0.01", "Se 2.81 3.79 1.57", "Se 0.95 2.71 -1.57", "Se -6.56 0.54 1.57", "Se -4.68 -2.70 1.57", "Hf -4.80 1.69 -0.05", "Se -2.91 0.60 1.60", "Se -4.70 -0.53 -1.57", "Se -4.69 3.79 1.57", "Hf -0.94 -5.00 -0.05", "Hf -2.89 -1.67 -0.07", "Se -0.94 -2.81 1.60", "Se -2.81 -3.81 -1.57"], "top_of_the_path": ["Y -2.20 -0.44 0.76", "Hf -0.85 2.35 1.14", "Se 0.68 0.22 1.50", "Se -1.00 -0.72 -1.97", "Hf -2.85 5.10 0.25", "Se -0.84 4.56 2.19", "Se -2.61 2.55 -0.75", "Hf 0.94 -1.77 -0.53", "Se 2.67 -2.73 1.29", "Se 1.02 -3.97 -1.97", "Hf 2.73 1.61 0.13", "Se 2.84 -0.40 -1.66", "Hf 1.04 5.08 0.19", "Se 2.85 3.78 1.70", "Se 0.65 2.73 -1.05", "Se -6.65 0.40 1.80", "Se -4.33 -2.72 1.07", "Hf -4.79 1.86 0.69", "Se -2.90 1.37 2.61", "Se -4.47 -0.27 -1.20", "Se -4.80 4.18 1.87", "Hf -0.93 -5.19 -0.49", "Hf -2.83 -2.39 -1.26", "Se -1.09 -2.91 0.81", "Se -2.90 -4.60 -2.37"]}, "notes_on_the_results": {"doubts": ["The finer k-mesh moved r²SCAN+rVV10's binding energy from 4.84 to 4.18 eV, so it probably depends on the cell's size too. On that mesh the guest leaves a band partly filled, which at this coverage costs an energy that a lone atom wouldn't pay.", "The finer k-mesh moved r²SCAN+rVV10's barrier from 2.59 to 2.87 eV, so it probably depends on the cell's size too. On that mesh the guest leaves a band partly filled, which at this coverage costs an energy that a lone atom wouldn't pay."]}, "run_times": ["relaxation with r²SCAN+rVV10 in our DFT code (3 atoms): 8 s on 8 vCPUs (AMD EPYC).", "starting structures, relaxed by the learned potential PET-MAD-S 1.6 (48 atoms): 27 s on 4 vCPUs (AMD EPYC).", "r²SCAN+rVV10 relaxations in our DFT code, with searches for lower electronic states, 7 runs (48 to 49 atoms): 54 to 1,226 s each on 16 vCPUs (AMD EPYC, AMD EPYC 9755, Intel Xeon).", "a search for resting places and paths, by the learned potential PET-MAD-S 1.6 (49 atoms): 412 s on 8 vCPUs (AMD EPYC).", "r²SCAN+rVV10 climbing elastic band in our DFT code, with a search for lower electronic states at its top (49 atoms): 2,373 s on 16 vCPUs (Intel Xeon).", "single points in our DFT code, with searches for lower electronic states, by r²SCAN+rVV10, rev-vdW-DF2, RPBE, 4 runs (1 to 49 atoms): 77 to 4,470 s each on 16 vCPUs (AMD EPYC, Intel Xeon).", "HSE06+rVV10 single point in our DFT code, started from r²SCAN+rVV10's, with searches for lower electronic states, 2 runs (49 atoms): 51 to 71 s each on one H100.", "single points in our DFT code, with searches for lower electronic states, by r²SCAN+rVV10 (48 atoms): 203 s on 16 vCPUs (Intel Xeon).", "HSE06+rVV10 single point in our DFT code, started from r²SCAN+rVV10's, with searches for lower electronic states, 2 runs (1 to 48 atoms): 18 to 27 s each on one H200.", "r²SCAN+rVV10 relaxation of the solid metal in our DFT code (2 atoms): 39 s on 8 vCPUs (AMD EPYC)."]}